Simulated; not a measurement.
{"formula": "Rb4SrU3S12", "space_group": "Im-3m", "property": "spin–orbit splittings at the band edges", "method": {"name": "r²SCAN with spin–orbit coupling", "program": "dft", "known_error": "In our tests on 11 semiconductors with no atom heavier than tellurium, r²SCAN's split-off energies were typically 5% under the measured ones (in Carrier and Wei, arXiv:cond-mat/0403409), while its gaps are usually too narrow, and its spin splittings have had only one test against measurement (Sakano et al., arXiv:1205.3005)."}, "notes": ["The bands, and so the gap, were made self-consistent with spin–orbit coupling, with no atom moved.", "The crystal has an inversion, which with time reversal keeps every level twofold, so no band's spins are split.", "The remaining notes are on the crystal's structure and ground state.", "The ground state's two gaps alone don't show whether spin–orbit coupling has inverted the bands.", "With spin–orbit coupling a gap in r²SCAN+rVV10 is usually too narrow, unless the bands are inverted, so it needn't be nearer the real one than the gap without."], "caution": "Some of these results are doubtful; see the notes after them.", "values": {"r²SCAN_gap_without_the_coupling_eV": 0.66, "r²SCAN_gap_with_the_coupling_eV": 0.34, "valence_top_at": "H", "conduction_bottom_at": "Γ", "valence_split_off_energy_eV": 0.046, "valence_spin_splitting_meV": 0, "valence_spin_splitting_coefficient_α_eV_Å": 0, "conduction_spin_splitting_meV": 0, "conduction_spin_splitting_coefficient_α_eV_Å": 0}, "structure": {"cell": {"a": 10.465}, "sites": [["Rb", "8c", 0.25, 0.25, 0.25], ["Sr", "2a", 0, 0, 0], ["U", "6b", 0, 0.5, 0.5], ["S", "12d", 0.25, 0, 0.5], ["S", "12e", 0.269, 0, 0]], "relaxed_in": "r²SCAN+rVV10", "starting_structure": "a calculated one from the Alexandria database"}, "ground_state": {"method": "r²SCAN+rVV10", "program": "dft", "energy_above_hull_meV_per_atom": 76, "magnetic_order": "none"}, "notes_on_the_results": {"notes": ["In so narrow a gap the coupling may have inverted the bands, which this calculation doesn't check.", "Without the coupling, the valence edge at H is a threefold level. With it, the edge there is fourfold, counting spins, and a twofold level lies 46 meV lower, which is the split-off energy.", "Without the coupling, the conduction edge at Γ is a threefold level. With it, the second pair of levels there lies 141 meV higher than the first, and the third 141 meV higher. The closest fit to one threefold level has a split-off energy of 141 meV. That doesn't count as a value, since without the coupling another level lies only 116 meV beyond it, and may be among those pairs.", "The remaining notes are on the crystal's structure and ground state.", "At its size, the gap in r²SCAN+rVV10 is typically 20 to 40% too narrow, by our tests, and can be under half the real one."]}, "run_times": {"this_property": ["r²SCAN single point, 2 runs (20 atoms): 18 s (3×3×3 k-mesh) and 25 s (4×4×4 k-mesh) on 4 vCPUs (Intel Xeon).", "r²SCAN single point with band energies (20 atoms, 4×4×4 k-mesh, bands at 19 k-points): 14 s on 16 vCPUs (Intel Xeon).", "r²SCAN single point with band energies (20 atoms, 4×4×4 k-mesh, bands at 4 k-points): 35 s on 4 vCPUs (Intel Xeon).", "r²SCAN+SOC single point with band energies (20 atoms, 3×3×3 k-mesh, with a search for the band edges over many further k-points): 15 s on 16 vCPUs (Intel Xeon).", "Together these used 13 vCPU-minutes."]}}